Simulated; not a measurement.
{"formula": "V3W2Ru", "space_group": "P4/mmm", "property": "electric field gradients and quadrupole couplings", "method": {"name": "r²SCAN", "program": "dft", "known_error": "In our tests on 74 crystals, 83 quadrupole couplings of various elements lay typically 10% from the measured ones, and within 25% four times in five, though small ones can be far off."}, "notes": ["The gradients are for atoms at rest. Vzz is the tensor's principal value of largest size. A coupling is the size of eQVzz/h, for the isotope's tabulated quadrupole moment Q (Stone, IAEA, INDC(NDS)-0833, 2021). A site's number counts its element's sites in the structure's order.", "Spin–orbit coupling is left out, which can move the gradients at and beside W. In our tests it moved some heavy elements' by next to nothing, and Bi's in Bi₂Se₃ by over half.", "We haven't compared a gradient at W with measurement, so the known error doesn't cover it."], "caution": "Some of these results are doubtful; see the notes after them.", "structure": {"cell": {"a": 3.038, "c": 9.159}, "sites": [["V", "1a", 0, 0, 0], ["V", "2g", 0, 0, 0.336], ["W", "2h", 0.5, 0.5, 0.1687], ["Ru", "1d", 0.5, 0.5, 0.5]], "relaxed_in": "r²SCAN", "starting_structure": "a calculated one from the Alexandria database"}, "values": {"sites": {"V1": {"Vzz_1e21_V_per_m2": 0.58, "asymmetry": 0.0, "Vzz_axis": "along c", "isotope": "51V", "quadrupole_coupling_size_MHz": 0.735, "highest_NQR_line_MHz": 0.157}, "V2": {"Vzz_1e21_V_per_m2": -0.44, "asymmetry": 0.0, "Vzz_axis": "along c", "isotope": "51V", "quadrupole_coupling_size_MHz": 0.55, "highest_NQR_line_MHz": 0.118}, "W": {"Vzz_1e21_V_per_m2": 6.71, "asymmetry": 0.0}, "Ru": {"Vzz_1e21_V_per_m2": -5.16, "asymmetry": 0.0, "isotope": "101Ru", "quadrupole_coupling_size_MHz": 57.4, "highest_NQR_line_MHz": 17.2}}}, "ground_state": {"method": "r²SCAN", "program": "dft", "energy_above_hull_meV_per_atom": 36, "magnetic_order": "none"}, "notes_on_the_results": {"notes": ["By Löwdin's projections, V1's d orbitals hold 3.97 electrons, and dxy + dx²−y² − (dxz + dyz)/2 − dz² is +0.01, with z along the axis of Vzz; V2's d orbitals hold 3.87 electrons, and dxy + dx²−y² − (dxz + dyz)/2 − dz² is −0.02, with z along the axis of Vzz. These counts move charge from anions to cations, so they compare only between sites with like neighbours, and to about 0.03 electron. A positive imbalance makes Vzz more positive, but uneven p orbitals, which aren't counted, often outweigh it.", "At W and Ru, a coarser mesh of k-points may change the gradient by up to a quarter, or by 0.04 × 10²¹ V/m² where it is small."]}, "run_times": {"this_property": ["r²SCAN single point with electric field gradients (6 atoms, 4,704 k-points): 10 s on 16 vCPUs (AMD EPYC).", "r²SCAN single point with electric field gradients (6 atoms, 2,250 k-points): 23 s on 4 vCPUs (AMD EPYC).", "r²SCAN single point (6 atoms, 1,014 k-points): 16 s on 4 vCPUs (AMD EPYC).", "Together these used 5.3 vCPU-minutes."]}}